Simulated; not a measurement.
{"film": "amorphous In–Ga–Zn oxide (In:Ga:Zn = 1:2:1)", "atoms_in_a_cell": {"In": 18, "Ga": 36, "Zn": 18, "O": 99}, "method": "Plane-wave PAW calculations in our DFT code, on periodic amorphous cells of about 72 metal atoms, which a learned potential quenched and r²SCAN relaxed. The other methods are single points there, and the nuclei are at rest. DD-PBE0 has 1/ε∞ of exact exchange, and HISS is a double range-separated hybrid. DD-RSH-CAM has Thomas and Fermi's range here, counting the d shells, which isn't fitted to ε(q) as the published method's is. In the gaps that share is 0.287 and that range 1.29 Å⁻¹, while for ε∞ DD-PBE0's share is 1.11 over r²SCAN's ε∞ of the cell. The structures are from the one k-point (¼, ¼, ¼), and the levels and masses from a 2×2×2 mesh that includes Γ. Permittivities are by perturbation theory, with the field on a shifted 2×2×2 mesh. The middle of the smooth cutoff is at 540 eV, or 510 in the hybrids and 570 in TASK, and the ageing's trials were at 330.", "film's_making": "The film is modelled by 8 cubic, periodic and stoichiometric cells of 171 atoms, with no surface and no hydrogen of their own. A learned potential cooled each from a melt, at 10 K/ps from 1,900 to 700 K, at no pressure. r²SCAN relaxed the cells to zero pressure, though a cube keeps a shear stress of about 1 GPa, and aged them: it put a vacancy (neutral, and +2) or a proton at each O, or a hydride beside each metal atom, relaxed, undid that and relaxed again, and kept any form that was over 0.04 eV lower with no O–O or metal–metal bond. A wider search can still find lower ones. A sputtered or ALD film isn't made so, and its structure may differ.", "definitions": "The gap is from the highest filled level to the lowest empty one. The former is a localised tail state, so it isn't a Tauc gap. An edge's zero is the electrostatic potential within 0.5 Å of the O nuclei, less the free atom's, as a mean. It depends on the PAW datasets, so only changes between films in one method mean anything. Those aren't band offsets, since the zero moves with O's neighbours, as a core level does. The mass is the mean of three at the conduction band's minimum, with no carriers. The ions' part is harmonic and at fixed strain, and one soft mode can raise it greatly, so a film's is its cells' median. A metal atom is bonded to each O within 2.65 Å for In, 2.4 for Ga and 2.5 for Zn. The number of atoms that a state is spread over is the inverse of the sum of their shares' squares. Bragg strength is the mean of the three largest |⟨exp(ik·r)⟩|², and crystal-like atoms are counted by Steinhardt's q₆, each for the more ordered of the cations and the anions. A cell that passed 0.35 or 25% was dropped.", "known_errors": "In one cell of InGaZnO₄, Γ alone gave gaps within 0.05 eV (1.1%) of this mesh's in r²SCAN, TASK, HSE06, PBE0, DD-RSH-CAM and G₀W₀, and finer meshes raised r²SCAN's ε∞ by 0.4%. G₀W₀'s gap there, at Γ, was 21% wider from HSE06 than from r²SCAN. Before any ageing, eight cells of InGaZnO₄ that were three times as large had mean gaps at Γ 11 ± 4% narrower in r²SCAN and 7 ± 2% in HSE06 than eight of this size (with standard errors). So the gap isn't converged in size, probably since a larger cell holds a deeper tail state. In r²SCAN those cells were 1.3 ± 0.8% denser, and their mean bonds 0.1 to 0.2% longer. For ten cells drawn at random across the films, r²SCAN in VASP (at 600 eV, with its own PAW datasets) gave gaps at Γ 1.2 to 2.7% narrower than our DFT code's, and pressures of 0.8 to 1.1 GPa, which our DFT code's stiffnesses turn into 0.8 to 1.2% more volume. With harder datasets, at 750 eV and Γ alone, one of them had −0.6 GPa.", "lab_check": "Against measured films, r²SCAN's densities of InGaZnO₄, In₂O₃ and Ga₂O₃ were 2.3% off and the peaks of six bond lengths 0.9% (root mean squares), within our bars of 5 and 2%. Ten measured gaps, of eight compositions from In:Ga:Zn 1:0:1 to Ga₂O₃, were compared with the nearest of ours. On average HSE06's were 21% too narrow, which misses our bar of 15%, r²SCAN's 56%, TASK's 25% and those of G₀W₀ on r²SCAN 6%, while HISS's were 8% too wide, DD-PBE0's 9% and DD-RSH-CAM's 34%. A measured gap is an extrapolated onset, which leaves out the tail states that set these. HSE06's changes with composition were off by 18% of the measured changes (0.14 eV), within our bar of 50%. With no bar set, for InGaZnO₄ and Ga₂O₃ the root of DD-PBE0's ε∞ was 3 to 5% under the refractive index at 620 to 980 nm, and that ε∞ with the ions' part was 1 and 10% over the static permittivity. The masses and edges weren't checked.", "cell": 7, "structure_in_r²SCAN": {"cube's_side_Å": 12.8074, "positions_Å": ["In 4.461 4.667 10.723", "In 1.133 7.430 10.300", "In 2.386 8.034 2.687", "In 12.479 10.765 1.993", "In 5.945 8.122 7.089", "In 4.442 8.243 10.855", "In 4.081 3.101 1.596", "In 4.754 6.421 0.839", "In 0.456 7.531 6.093", "In 5.674 4.344 6.936", "In 3.524 0.778 9.530", "In 10.595 6.860 10.291", "In 4.012 1.746 5.173", "In 8.144 9.297 10.000", "In 10.488 0.611 6.514", "In 2.136 2.752 11.770", "In 5.675 12.639 2.431", "In 5.306 9.096 3.861", "Ga 12.571 8.336 0.135", "Ga 8.341 12.287 0.535", "Ga 10.793 12.100 11.482", "Ga 1.068 12.376 11.711", "Ga 10.896 5.739 5.572", "Ga 0.126 10.507 6.740", "Ga 3.050 6.214 8.264", "Ga 0.956 1.028 6.950", "Ga 4.984 10.612 9.108", "Ga 1.613 5.505 0.326", "Ga 7.442 1.691 4.496", "Ga 2.766 11.398 3.874", "Ga 12.030 3.999 11.305", "Ga 0.085 4.969 8.341", "Ga 10.704 10.070 4.970", "Ga 11.271 5.438 0.877", "Ga 11.552 9.883 9.953", "Ga 2.979 8.853 6.936", "Ga 7.579 3.984 10.358", "Ga 7.978 6.071 8.425", "Ga 8.280 9.553 2.355", "Ga 6.762 2.057 12.682", "Ga 9.192 3.205 1.926", "Ga 1.463 2.550 3.916", "Ga 1.972 0.359 1.600", "Ga 7.260 6.984 11.783", "Ga 12.508 12.768 4.108", "Ga 9.836 2.023 11.911", "Ga 5.594 5.488 3.648", "Ga 4.353 11.829 12.144", "Ga 1.736 10.456 9.530", "Ga 11.366 2.955 4.133", "Ga 10.958 7.809 2.925", "Ga 7.749 10.406 5.160", "Ga 9.854 8.459 7.255", "Ga 7.799 11.984 7.978", "Zn 5.266 11.501 5.708", "Zn 12.535 1.495 9.570", "Zn 11.743 1.115 1.354", "Zn 9.400 1.039 9.167", "Zn 8.270 6.306 2.059", "Zn 3.053 11.805 7.151", "Zn 3.434 6.283 5.061", "Zn 6.579 0.054 10.356", "Zn 5.958 9.540 0.412", "Zn 7.704 2.396 7.559", "Zn 9.384 12.567 3.326", "Zn 2.509 9.642 12.790", "Zn 0.454 5.569 3.344", "Zn 10.142 3.758 8.753", "Zn 9.805 9.358 12.489", "Zn 8.316 4.222 4.688", "Zn 7.974 7.035 5.203", "Zn 3.041 3.253 8.123", "O 7.578 0.480 11.955", "O 11.673 8.955 6.371", "O 3.429 12.590 2.608", "O 5.293 6.366 11.583", "O 5.270 8.777 8.922", "O 0.349 12.569 0.736", "O 9.645 2.290 7.625", "O 11.453 7.265 1.242", "O 7.431 5.770 3.858", "O 8.526 10.431 0.715", "O 10.356 8.717 9.001", "O 10.976 5.418 11.852", "O 3.924 7.131 6.792", "O 1.852 4.764 7.976", "O 1.212 12.016 6.782", "O 4.598 7.128 3.555", "O 3.365 4.428 12.703", "O 5.759 1.048 4.218", "O 5.574 1.699 1.185", "O 4.634 12.251 8.262", "O 3.586 12.300 5.320", "O 1.040 7.091 12.377", "O 4.150 8.519 0.238", "O 3.062 10.151 8.281", "O 6.974 11.396 6.511", "O 4.524 10.460 10.890", "O 12.407 11.372 11.050", "O 9.080 7.870 11.456", "O 7.283 4.080 8.506", "O 6.965 8.653 5.231", "O 0.952 11.457 3.608", "O 7.633 5.855 10.339", "O 4.845 0.460 11.106", "O 2.600 11.688 12.792", "O 10.684 0.889 10.536", "O 11.654 11.573 5.577", "O 3.101 6.655 10.105", "O 1.867 1.805 5.552", "O 7.840 0.068 2.174", "O 0.728 1.213 2.878", "O 5.281 4.748 2.031", "O 2.049 9.238 10.873", "O 11.598 9.419 3.491", "O 10.099 0.173 0.155", "O 11.239 12.358 2.788", "O 9.138 3.020 10.427", "O 7.003 11.030 9.408", "O 6.569 8.987 2.172", "O 4.720 4.834 5.109", "O 0.956 4.427 11.657", "O 8.511 2.650 0.322", "O 9.636 6.951 6.123", "O 12.470 6.259 9.525", "O 0.181 5.010 1.497", "O 11.817 1.413 5.059", "O 12.013 8.435 11.064", "O 1.694 7.596 7.915", "O 7.391 0.861 8.757", "O 9.131 7.936 2.785", "O 8.872 0.631 5.003", "O 10.721 2.362 2.518", "O 2.736 6.305 1.640", "O 6.996 6.561 0.720", "O 7.983 8.068 8.234", "O 9.882 10.613 10.790", "O 12.323 5.692 6.701", "O 11.707 6.603 4.123", "O 1.117 9.191 1.357", "O 4.573 9.560 6.077", "O 0.754 1.336 11.168", "O 0.094 10.180 8.657", "O 6.236 3.350 11.418", "O 3.471 2.875 10.173", "O 5.583 11.458 0.649", "O 2.605 1.844 0.734", "O 7.959 2.962 3.240", "O 2.046 1.569 8.324", "O 10.218 4.138 5.016", "O 11.450 9.825 0.494", "O 2.126 12.106 10.150", "O 3.347 9.722 3.363", "O 1.674 6.810 4.383", "O 1.490 9.403 5.924", "O 9.281 9.841 6.162", "O 9.736 4.990 1.821", "O 9.006 10.590 3.757", "O 9.598 12.198 7.990", "O 11.383 2.776 12.563", "O 7.190 3.062 5.825", "O 6.623 8.737 11.466", "O 12.043 3.582 9.424", "O 12.150 1.100 7.773", "O 4.485 4.980 8.579", "O 6.175 11.043 3.999", "O 0.185 3.832 4.142", "O 6.875 6.166 6.861", "O 4.511 2.569 6.998", "O 9.773 5.651 8.687", "O 3.220 2.858 3.497"], "greatest_shear_stress_from_being_held_cubic_GPa": 1.3}, "network_in_r²SCAN": {"percent_of_atoms_by_their_number_of_bonds": {"In": {"5": 33, "6": 61, "7": 6}, "Ga": {"4": 56, "5": 44}, "Zn": {"4": 83, "5": 11, "6": 6}, "O": {"3": 59, "4": 40, "5": 1}}, "bonds'_quartiles_Å": {"In–O": [2.12, 2.172, 2.25], "Ga–O": [1.845, 1.876, 1.923], "Zn–O": [1.937, 1.977, 2.053]}, "percent_of_linked_polyhedra_that_share": {"a corner": 82, "an edge": 18, "a face": 0}, "radius_of_a_cell's_widest_void_to_the_nuclei_Å": 2.4, "Bragg_strength": 0.11, "percent_of_crystal-like_atoms": 1, "mean_Bader_charges_e": {"In": 1.96, "Ga": 1.95, "Zn": 1.32, "O": -1.31}}, "edge_states_in_HSE06": {"highest_filled": {"atoms_that_it_is_spread_over": 6, "percent_on": {"In": 1, "Ga": 2, "Zn": 5, "O": 91}}, "lowest_empty": {"atoms_that_it_is_spread_over": 146, "percent_on": {"In": 19, "Ga": 19, "Zn": 11, "O": 51}}}, "warnings_on_these_values": ["permittivities: soft_polar_mode"], "values": {"gap, in eV": {"r²SCAN": 1.63, "TASK": 2.64, "HSE06": 2.77, "HISS": 3.74, "DD-PBE0": 3.84, "DD-RSH-CAM": 4.62, "G₀W₀ on r²SCAN": 3.25}, "valence edge against a reference at the O atoms, in eV": {"r²SCAN": -10.18, "TASK": -10.69, "HSE06": -11.02, "HISS": -12.06, "DD-PBE0": -11.71, "DD-RSH-CAM": -12.49}, "conduction edge against a reference at the O atoms, in eV": {"r²SCAN": -8.56, "TASK": -8.05, "HSE06": -8.25, "HISS": -8.32, "DD-PBE0": -7.87, "DD-RSH-CAM": -7.87}, "electron's effective mass, in m₀": {"r²SCAN": 0.245, "TASK": 0.3, "HSE06": 0.267}, "optical permittivity ε∞": {"r²SCAN": 3.93, "DD-PBE0": 3.56}, "ions' part of the static permittivity": {"r²SCAN": 8.9}, "density, in g/cm³": {"r²SCAN": 5.8}, "mean In–O bond, in Å": {"r²SCAN": 2.196}, "mean Ga–O bond, in Å": {"r²SCAN": 1.901}, "mean Zn–O bond, in Å": {"r²SCAN": 2.01}, "mean number of bonds of In": {"r²SCAN": 5.72}, "mean number of bonds of Ga": {"r²SCAN": 4.44}, "mean number of bonds of Zn": {"r²SCAN": 4.22}, "mean number of bonds of O": {"r²SCAN": 3.42}}, "ageing_in_r²SCAN": {"trials": 506, "of_which_lowered_the_cell": 4, "lower_forms_taken": 3, "each_cell's_fall_in_energy_eV": [0.57], "like_trials_afterwards_at_random_sites": 24, "falls_of_over_0.04_eV_in_those": []}, "note_on_the_runs": "A run of the ageing, or of its test, holds dozens to hundreds of relaxations, of which only the longest gives the steps and atoms below. A figure in a warning there is one run's.", "run_times": ["anneals by molecular dynamics, and relaxations with a learned potential, and not DFT, 7 runs (171 atoms): 134 to 1,201 s each on one shared H100.", "r²SCAN relaxation of the atoms and the volume, in our DFT code, 2 runs (171 atoms): 11 to 12 s each on one H200.", "r²SCAN relaxations that age the cell, in our DFT code, 2 runs (170 to 172 atoms): 733 to 1,217 s each on one H200.", "permittivities by perturbation theory, in r²SCAN and then DD-PBE0, in our DFT code (171 atoms): 171 s on one H200.", "single points in r²SCAN, TASK, HSE06, HISS, DD-PBE0, DD-RSH-CAM, with the search for lower states, in our DFT code (171 atoms): 197 s on one H200.", "G₀W₀ on r²SCAN, in our DFT code (171 atoms): 35 s on one H200.", "effective masses by perturbation theory, in r²SCAN, TASK and HSE06, in our DFT code (171 atoms): 30 s on one H200.", "r²SCAN relaxations that test the cell's ageing, in our DFT code (170 atoms): 86 s on one H200."]}